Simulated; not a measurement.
{"material": "Pm-3m SrMg(110) on R-3m LiPb(11-20)", "family": "joints between two conductors", "design": {"substrate": "LiPb", "film": "SrMg", "fit": 1}, "method": "One abrupt interface between two stoichiometric slabs in vacuum, at 0 K, with the film strained to the substrate. Indices are on the axes of each space group's standard setting. Each crystal was relaxed beforehand in r²SCAN+rVV10 in VASP. The learned potential PET-MAD ranked its faces and endings, and with D3 chose the arrangement, and but for magnetic metals and some other magnets set the film's thinning and inner displacements and each slab's far face, which DFT holds as they are. r²SCAN+rVV10 in our DFT code (PAW, 480 eV, dipole correction) relaxed up to 6 Å on each side of the interface, and the same atoms of each slab alone, for up to three pairs of endings. The values are those of the pair with the highest work of separation less the cost of its two cuts, which is the potential's less what the bare slabs gain in DFT.", "check_against_measurements": {"summary": "The works were compared with published values for 30 pairs. The 6 pairs of solid elements, whose values rest on estimated surface energies, were 0.27 J/m² off (root mean square), but the 24 of a metal on a carbide, nitride or boride, mostly measured as liquid drops and then raised by 28% (the median by which the solid metals' calculated surface energies exceed their liquids' measured surface tensions), were 1.3 J/m² too high on average, and their differences hardly beat predicting none (1.15 against 1.26 J/m²). The work functions of 41 faces, nearly all of elements, were 0.31 eV off, and 0.11 eV too low on average. Works between other compounds, and the distance, are unchecked. About a fifth of the library was added after this comparison: most of its magnets, ordered alloys and semimetals, every crystal of over 24 atoms, and those with Pr, Nd or a noble gas.", "properties": {"work of separation": {"bar": "missed, with an error in a change of 1.18 J/m², against a bar of 0.45 and 1.44 for predicting no change", "least_change_taken_as_resolved": "1.45 J/m²"}, "contact potential": {"bar": "missed, with an error in a change of 0.41 eV, against a bar of 0.30 and 0.82 for predicting no change", "least_change_taken_as_resolved": "0.45 eV"}}}, "warnings": ["Nothing tests how far the two crystals would react in time, or whether this interface could be grown. Other faces, endings or oxygen contents can give very different values."], "substrate": {"formula": "LiPb", "space_group": "R-3m", "lattice_lengths_A": [4.973, 4.973, 6.115], "face": "(11-20)", "cells_in_the_ending": 1, "outer_planes_before_relaxing": "LiPb, LiPb at 2.5 Å", "on_the_relaxed_bare_face": "each element's outermost atom lies at a depth of 0.0 Å for Li and 0.0 Å for Pb", "bare_work_function_eV": 3.85}, "film": {"formula": "SrMg", "space_group": "Pm-3m", "lattice_lengths_A": [4.179, 4.179, 4.179], "face": "(110)", "cells_in_the_ending": 1, "outer_planes_before_relaxing": "SrMg, SrMg at 3.0 Å", "on_the_relaxed_bare_face": "each element's outermost atom lies at a depth of 0.0 Å for Sr and 0.5 Å for Mg", "note": "The lattice lengths are the unstrained crystal's, and the bare levels the strained film's.", "bare_work_function_eV": 2.99}, "fit": "3 cells of SrMg(110) on 4 of LiPb(11-20), with [1-11] along [1-10-1], in 70.2 Å² and 64 atoms; the film is strained by −2.5% and −2.8% in the plane and +0.8% along its normal", "values": {"work_of_separation_J_per_m2": 1.19, "shortest_distance_across_A": 3.07, "contact_potential_eV": -0.86}, "standard_errors": {}, "definitions": {"work_of_separation_J_per_m2": "The energy to part the interface into two relaxed slabs, with the film still strained.", "shortest_distance_across_A": "The shortest distance between an atom of the substrate and one of the film.", "contact_potential_eV": "The film's work function less the substrate's, on the bare faces that join."}, "search": ["the learned potential PET-MAD, with D3's dispersion, relaxed 32 placings, and has a work of separation of 1.27 J/m² for this one", "LiPb ends, before relaxing and in one cell of its face, in LiPb, LiPb at 2.5 Å", "SrMg ends, before relaxing and in one cell of its face, in SrMg, SrMg at 3.0 Å"], "other_endings": [], "bonding": "shortest distance across 3.07 Å (Mg–Pb, the film's atom first); contacts within 1.17 times their covalent radii and 0.7 Å of both atoms' shortest: Mg–Pb 5.7 per nm² at 3.07–3.20 Å, Sr–Pb 8.5 per nm² at 3.31–3.63 Å, Sr–Li 5.7 per nm² at 3.51–3.55 Å", "structure": {"cell_A": [[7.042, 0.0, 0.0], [0.038, 9.973, 0.0], [0.0, 0.0, 35.84]], "symbols": "Li Pb Li Pb Li Pb Li Pb Li Pb Li Pb Li Pb Li Pb Li Pb Li Pb Li Pb Li Pb Li Pb Li Pb Li Pb Li Pb Li Pb Li Pb Li Pb Li Pb Sr Mg Sr Mg Sr Mg Sr Mg Sr Mg Sr Mg Sr Mg Sr Mg Sr Mg Sr Mg Sr Mg Sr Mg", "substrate_atoms": 40, "positions_from_the_learned_potential_A": [[7.04, 0.01, 7.06], [1.76, 2.51, 7.06], [7.05, 2.51, 9.59], [1.76, 0.01, 9.51], [0.0, 0.0, 12.03], [1.77, 2.49, 12.03], [0.05, 2.51, 14.63], [1.78, 0.01, 14.34], [0.05, 0.13, 16.67], [2.21, 2.33, 17.3], [7.06, 5.0, 7.06], [1.78, 7.49, 7.06], [7.07, 7.49, 9.59], [1.77, 5.0, 9.51], [0.02, 4.99, 12.03], [1.79, 7.48, 12.03], [7.04, 7.49, 14.62], [1.78, 4.99, 14.38], [7.02, 5.03, 16.76], [1.41, 7.61, 17.28], [3.52, 0.01, 7.06], [5.28, 2.51, 7.06], [3.53, 2.51, 9.59], [5.28, 0.01, 9.51], [3.52, 0.0, 12.03], [5.29, 2.49, 12.03], [3.58, 2.49, 14.63], [5.32, 9.97, 14.36], [3.54, 9.82, 16.68], [5.42, 2.47, 17.15], [3.53, 5.0, 7.06], [5.3, 7.49, 7.06], [3.55, 7.49, 9.59], [5.3, 5.0, 9.51], [3.54, 4.99, 12.03], [5.31, 7.48, 12.03], [3.51, 7.46, 14.64], [5.3, 4.99, 14.38], [3.56, 4.96, 16.77], [5.24, 7.52, 17.15], [0.65, 8.35, 28.78], [6.49, 1.7, 28.45], [5.31, 0.04, 25.64], [1.79, 0.04, 25.84], [0.72, 8.36, 22.73], [6.4, 1.65, 22.71], [5.31, 0.03, 19.69], [1.78, 0.02, 19.51], [2.97, 1.7, 28.78], [1.81, 5.03, 28.45], [0.63, 3.36, 25.64], [4.15, 3.36, 25.84], [2.9, 1.68, 22.72], [1.81, 5.03, 22.69], [0.44, 3.38, 19.85], [3.98, 3.27, 19.7], [5.33, 5.03, 28.78], [4.17, 8.35, 28.45], [2.99, 6.69, 25.64], [6.51, 6.69, 25.84], [5.33, 5.02, 22.77], [4.27, 8.4, 22.72], [3.2, 6.66, 19.85], [6.7, 6.78, 19.71]], "relaxed_positions_A": [[7.04, 0.01, 7.06], [1.76, 2.51, 7.06], [7.05, 2.51, 9.59], [1.76, 0.01, 9.51], [0.0, 0.0, 12.03], [1.77, 2.49, 12.03], [0.04, 2.51, 14.63], [1.77, 0.0, 14.47], [0.08, 0.08, 16.84], [2.0, 2.38, 17.3], [7.06, 5.0, 7.06], [1.78, 7.49, 7.06], [7.07, 7.49, 9.59], [1.77, 5.0, 9.51], [0.02, 4.99, 12.03], [1.79, 7.48, 12.03], [7.07, 7.48, 14.64], [1.78, 4.99, 14.46], [7.09, 5.02, 16.87], [1.59, 7.59, 17.29], [3.52, 0.01, 7.06], [5.28, 2.51, 7.06], [3.53, 2.51, 9.59], [5.28, 0.01, 9.51], [3.52, 0.0, 12.03], [5.29, 2.49, 12.03], [3.54, 2.5, 14.64], [5.33, 9.98, 14.52], [3.5, 9.89, 16.84], [5.36, 2.49, 17.2], [3.53, 5.0, 7.06], [5.3, 7.49, 7.06], [3.55, 7.49, 9.59], [5.3, 5.0, 9.51], [3.54, 4.99, 12.03], [5.31, 7.48, 12.03], [3.53, 7.47, 14.63], [5.3, 4.99, 14.52], [3.52, 4.96, 16.88], [5.27, 7.5, 17.2], [0.64, 8.34, 28.88], [6.48, 1.69, 28.55], [5.3, 0.03, 25.75], [1.79, 0.03, 25.94], [0.71, 8.35, 22.82], [6.4, 1.62, 22.83], [5.3, 0.03, 19.83], [1.77, 0.02, 19.69], [2.96, 1.69, 28.88], [1.8, 5.02, 28.55], [0.62, 3.35, 25.75], [4.15, 3.35, 25.94], [2.89, 1.68, 22.82], [1.8, 5.02, 22.78], [0.36, 3.39, 19.99], [3.86, 3.19, 19.77], [5.32, 5.02, 28.88], [4.16, 8.34, 28.55], [2.98, 6.68, 25.75], [6.51, 6.68, 25.94], [5.32, 5.01, 22.86], [4.24, 8.41, 22.83], [3.24, 6.64, 20.0], [6.79, 6.84, 19.78]], "largest_force_eV_per_A": 0.04}, "run_times": ["structure search with the learned potential PET-MAD and D3 (64 atoms): 99 s on 16 vCPUs (Intel Xeon).", "r²SCAN+rVV10 relaxation of a slab in our DFT code, 2 runs (40 to 64 atoms): 55 to 80 s each on 16 vCPUs (AMD EPYC, Intel Xeon).", "r²SCAN+rVV10 single point of a slab in our DFT code, 2 runs (40 to 64 atoms): 35 to 71 s each on 16 vCPUs (AMD EPYC).", "r²SCAN+rVV10 relaxation of a slab in our DFT code (24 atoms): 60 s on 16 vCPUs (Intel Xeon).", "r²SCAN+rVV10 single point of a slab in our DFT code (24 atoms): 65 s on 16 vCPUs (Intel Xeon)."]}